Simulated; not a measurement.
{"formula": "Na4Fe3AlO8", "space_group": "P1", "property": "magnetic ground state among collinear orders", "method": {"name": "r²SCAN+U (U = 2.5 eV on Fe)", "program": "dft", "known_error": "On oxides and halides with a U in our tests, it told rightly whether a magnet has a net moment or is an antiferromagnet in 158 of 184, missed measured ordered moments by 0.3 μB on average, and gave an order to 10 of 11 that really have none. Its competing phases and elements may have used any of our builds. Put on one zero, their energies agreed within 0.13 meV per atom in nine of ten, but about one magnetic run in fifty ended in another state."}, "notes": ["The moments are spins alone, and a site's is that within a sphere whose radius is about 0.4 of its atom's shortest bond.", "A label such as Fe1 counts that element's sites, in the structure's order.", "In our tests on oxides, the gap in r²SCAN with a U missed measured ones by 0.5 eV on average, and was about as often too wide as too narrow."], "caution": "Some of these results are doubtful; see the notes after them.", "values": {"magnetic_order": "antiferromagnetic", "kind_of_order_is_decided_in_this_method": true, "net_moment_μB_per_formula_unit": 0.0, "site_moments_μB": {"Fe1": [3.75, -3.75], "Fe2": [3.69, -3.69], "Fe3": [3.74, -3.74], "O1": [0.14, -0.14], "O3": [0.13, -0.13], "O4": [0.14, -0.14], "O5": [0.15, -0.15]}, "list_of_orders": [{"order": "the ground state's order (spins opposed in all of the Fe2–Fe3 pairs at 3.32 Å, all of the Fe1–Fe2 pairs at 3.34 Å, all of the Fe1–Fe3 pairs at 4.85 Å and none of the Fe1–Fe2 pairs at 6.04 Å)", "energy_meV_per_magnetic_atom": -178}, {"order": "spins opposed in all of the Fe2–Fe3 pairs at 3.32 Å, all of the Fe1–Fe2 pairs at 3.34 Å, none of the Fe1–Fe3 pairs at 4.85 Å and all of the Fe1–Fe2 pairs at 6.04 Å", "energy_meV_per_magnetic_atom": -177}, {"order": "spins opposed in all of the Fe2–Fe3 pairs at 3.32 Å, half of the Fe1–Fe2 pairs at 3.34 Å, none of the Fe1–Fe3 pairs at 4.85 Å and half of the Fe1–Fe2 pairs at 6.04 Å", "energy_meV_per_magnetic_atom": -135}, {"order": "parallel spins", "energy_meV_per_magnetic_atom": 0}]}, "structure": {"cell": {"a": 5.327, "b": 5.621, "c": 7.094, "alpha": 89.89, "beta": 90.04, "gamma": 90.14}, "sites": [["Na", "1a", 0, 0, 0], ["Na", "1a", 0.0011, 0.4919, 0.7488], ["Na", "1a", 0.4955, 0.1431, 0.2485], ["Na", "1a", 0.4976, 0.6467, 0.5081], ["Fe", "1a", 0.011, 0.0049, 0.5041], ["Fe", "1a", 0.0143, 0.5042, 0.2529], ["Fe", "1a", 0.514, 0.6403, 0.9947], ["Al", "1a", 0.5124, 0.1391, 0.7523], ["O", "1a", 0.3599, 0.0336, 0.5476], ["O", "1a", 0.3608, 0.5332, 0.2158], ["O", "1a", 0.4335, 0.965, 0.9527], ["O", "1a", 0.4328, 0.4419, 0.7879], ["O", "1a", 0.8398, 0.1179, 0.7167], ["O", "1a", 0.8594, 0.6178, 0.0349], ["O", "1a", 0.9327, 0.683, 0.4671], ["O", "1a", 0.9348, 0.1816, 0.2866]], "relaxed_in": "r²SCAN+U (U = 2.5 eV on Fe)", "starting_structure": "a calculated one from the Materials Project"}, "ground_state": {"method": "r²SCAN+U", "program": "dft", "energy_above_hull_meV_per_atom": 14}, "notes_on_the_results": {"notes": ["By their coarse meshes of k-points, the list's energies can be several meV off.", "Spins are opposed in all of the Fe2–Fe3 pairs at 3.32 Å and in all of the Fe1–Fe2 pairs at 3.33 Å. The spins form alternating (001) layers, 1.8 to 3.5 Å apart.", "This is the lowest state found from 33 collinear starts. The list's distances and energies, per Fe, are from rougher runs with fewer k-points, on the structure relaxed from parallel spins. With the two compared states relaxed and with the full k-points, this state lies 191 meV per Fe below parallel spins. The list leaves out further states, from −135 up."]}}